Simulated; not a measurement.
{"formula": "Cu2SeCl2", "space_group": "C2/c", "property": "band gap", "method": {"name": "HSE06, without phonons or spin–orbit coupling", "program": "dft", "known_error": "In our tests HSE06 closed several narrow gaps, of up to 0.3 eV, and an optical one of 0.75 eV. A zero can also be false where the real crystal has a lower symmetry."}, "notes": ["The calculation keeps the crystal's symmetry, so it could miss a gap that needs orbitals or charges to order, or atoms to pair.", "The remaining notes are on the crystal's structure and ground state.", "r²SCAN binds monovalent Cu in halides too weakly against divalent Cu and the metal, by 0.3 to 0.5 eV for each Cu atom in our tests against measurement. So it makes the real CuCl, CuBr and CuI unstable, and halides with less Cu too stable."], "values": {"band_gap_eV": 0.0}, "structure": {"cell": {"a": 12.042, "b": 5.744, "c": 6.151, "beta": 114.34}, "sites": [["Cu", "8f", 0.1111, 0.2372, 0.0427], ["Se", "4e", 0, 0.0522, 0.25], ["Cl", "8f", 0.1691, 0.4267, 0.7692]], "relaxed_in": "r²SCAN", "starting_structure": "a calculated one from the Alexandria database"}, "ground_state": {"method": "r²SCAN", "program": "dft", "energy_above_hull_meV_per_atom": 34, "band_gap_eV": 0.0, "magnetic_order": "none"}, "run_times": {"this_property": ["HSE06 single point with band energies (10 atoms, 100 k-points, bands at 12 k-points): 39 s on 16 vCPUs (Intel Xeon).", "HSE06 single point (10 atoms, 100 k-points): 27 s on 16 vCPUs (Intel Xeon).", "Together these used 18 vCPU-minutes."]}}